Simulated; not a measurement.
{"formula": "Zr2WRu5B2", "space_group": "P4/mbm", "property": "plasma frequency and Fermi velocity", "method": {"name": "r²SCAN", "program": "The DFT code and BoltzTraP2 26.3.1", "known_error": "In our tests on 28 metals, its plasma frequencies missed the measured ones by 13% in the median and were mostly too high, most of all in the magnets Fe and FeSn, at 1.7 and 2.6 times the measured."}, "notes": ["BoltzTraP2 interpolated the bands from 210 irreducible k-points. The sums over the Fermi surface are at 300 K, without spin–orbit coupling. The plasma frequency is Drude's, unscreened. All electrons are taken to have one mean free path λ, which isn't calculated. Correlations that make electrons heavier are left out."], "values": {"plasma_frequency_eV": 2.33, "rms_fermi_velocity_1e5_m_per_s": 3.66, "resistivity_times_mean_free_path_1e-16_ohm_m2": 36.7, "lowest_plasma_frequency_eV": 2.07, "highest_plasma_frequency_eV": 2.77, "resistivity_times_mean_free_path_along_best_axis_1e-16_ohm_m2": 25.9, "resistivity_times_mean_free_path_along_worst_axis_1e-16_ohm_m2": 46.2}, "structure": {"cell": {"a": 9.433, "c": 3.062}, "sites": [["Zr", "4g", 0.1758, 0.6758, 0], ["W", "2a", 0, 0, 0], ["Ru", "2c", 0, 0.5, 0.5], ["Ru", "8j", 0.0705, 0.2162, 0.5], ["B", "4g", 0.3793, 0.8793, 0]], "relaxed_in": "r²SCAN", "starting_structure": "a calculated one from the Alexandria database"}, "ground_state": {"method": "r²SCAN", "program": "dft", "energy_above_hull_meV_per_atom": 0, "magnetic_order": "none"}, "notes_on_the_results": {"notes": ["The plasma frequency is 2.07 eV in the ab plane and 2.77 along c, with a root mean square of 2.33. On their own k-mesh, these sums have 0.21 states per eV and atom at the Fermi level.", "The resistivity times λ is 46.2 × 10⁻¹⁶ Ω m² in the ab plane and 25.9 along c, with a harmonic mean of 36.7."]}, "run_times": {"this_property": ["r²SCAN single point with band energies, 5 runs (20 atoms, 162 k-points): from 13 s (bands at 45 k-points) to 62 s (bands at 320 k-points) on 16 vCPUs (Intel Xeon), summing to 3.2 min.", "BoltzTraP2, band interpolation and Boltzmann transport, 3 runs (20 atoms): from 3 s (11 bands, 45 irreducible k-points) to 4 s (13 bands, 96 irreducible k-points) on 4 vCPUs (AMD EPYC), summing to 10 s.", "Together these used 51 vCPU-minutes."]}}